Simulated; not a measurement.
{"formula": "KGdGeSe4", "space_group": "P2_1", "property": "orbital make-up of the electronic states", "method": {"name": "r²SCAN+rVV10, with Löwdin's projections of the states", "program": "our DFT code", "known_error": "In our tests on 61 crystals, our DFT code and VASP agreed within 0.05 eV on a centre and 1 point on a share nine times in ten, but another choice of orbitals often changes a share by 10 to 60% of itself, and typically moves a centre by 0.1 eV, or by 0.3 for an early metal's d and 0.7 for a metal's p."}, "notes": ["Our DFT code projects the states on free atoms' orbitals, made orthogonal by Löwdin's method, and our own script averages over energy, so counts and shares are approximate.", "A shell's centre is the mean energy of the middle 80% of its filled states, over all its element's atoms, and its marks are the means around their 10% and 90% points. Its count includes its share of the bonds, so a formally empty shell has one too.", "r²SCAN puts Gd's filled 4f states about 3 eV too high, and its empty ones too low.", "Energies are from the valence-band top, and states are counted down to −12 eV, or −17 for K 3p, Gd 5d, Ge 4s, Ge 4p and Se 4p. A shell may have gaps between its marks, so its centre is a mean and needn't be a level. Weight in a distant band can pull a mark far out, and the centre too.", "The shares of the highest filled and the lowest empty state are means over any states that are degenerate with them. Those within 0.3 eV can differ, since a flatter band nearby can outweigh that state.", "The rest of the states lies in shells that aren't named, such as most elements' outer s, or in no orbital, as between the atoms. Most metals' empty p shells aren't projected on, so their neighbours' counts and shares take in part of that weight.", "The d shell of Gd is wide enough to take in part of the neighbours' states, so its weight in the filled states can be too high.", "These states are calculated without spin–orbit coupling, which would split Gd 4f and Se 4p.", "The remaining notes are on the crystal's structure and ground state.", "The gap in r²SCAN+rVV10 is typically 20 to 30% too narrow, by our tests.", "r²SCAN+rVV10 can choose the wrong magnetic order, or give one to a crystal that really has none."], "caution": "The crystal's structure or ground state is in some doubt; see the notes after the results.", "structure": {"cell": {"a": 6.752, "b": 6.983, "c": 8.825, "beta": 107.96}, "sites": [["K", "2a", 0.2509, 0, 0.4398], ["Gd", "2a", 0.2685, 0.994, 0.9465], ["Ge", "2a", 0.2802, 0.529, 0.1784], ["Se", "2a", 0.0658, 0.5943, 0.9183], ["Se", "2a", 0.0787, 0.533, 0.349], ["Se", "2a", 0.4638, 0.2709, 0.7723], ["Se", "2a", 0.4904, 0.2536, 0.2118]], "relaxed_in": "r²SCAN+rVV10", "starting_structure": "a calculated one from the Open Quantum Materials Database"}, "values": {"filled_shells": {"K 3p": {"electrons_per_atom": 6.0, "centre_eV": -13.33, "lower_mark_eV": -13.5, "upper_mark_eV": -13.1}, "Gd 5d": {"electrons_per_atom": 1.7, "centre_eV": null, "lower_mark_eV": null, "upper_mark_eV": -0.8}, "Gd 4f": {"electrons_per_atom": 7.1, "centre_eV": -4.7, "lower_mark_eV": -4.7, "upper_mark_eV": -4.7}, "Ge 4s": {"electrons_per_atom": 1.2, "centre_eV": -9.41, "lower_mark_eV": -13.7, "upper_mark_eV": -6.9}, "Ge 4p": {"electrons_per_atom": 2.3, "centre_eV": null, "lower_mark_eV": null, "upper_mark_eV": -2.4}, "Se 4p": {"electrons_per_atom": 4.6, "centre_eV": -1.85, "lower_mark_eV": -4.3, "upper_mark_eV": -0.5}}, "shares_within_0.3_eV_of_the_valence_band_top_percent": {"Se 4p": 92, "Gd 5d": 3, "Gd 4f": 1, "Ge 4p": 1, "the rest": 2}, "shares_within_0.3_eV_of_the_conduction_band_bottom_percent": {"Gd 4f": 27, "Se 4p": 24, "Gd 5d": 22, "Ge 4s": 20, "Ge 4p": 1, "the rest": 6}, "shares_of_the_highest_filled_state_percent": {"Se 4p": 92, "Gd 5d": 5, "Gd 4f": 1, "the rest": 2}, "shares_of_the_lowest_empty_state_percent": {"Se 4p": 33, "Gd 5d": 24, "Ge 4s": 24, "Gd 4f": 9, "Ge 4p": 1, "the rest": 8}}, "ground_state": {"method": "r²SCAN+rVV10", "program": "our DFT code", "energy_above_hull_meV_per_atom": 0, "magnetic_order": "antiferromagnetic", "kind_of_order_is_decided_in_this_method": false}, "notes_on_the_results": {"notes": ["Part of Gd 5d lies far down, among the s bands, which pull its lower mark down to −11.6 eV, and can pull its centre too, which comes out at −2.99 eV, so neither is given as a value.", "Part of Ge 4p lies far down, among the s bands, which pull its lower mark down to −12.2 eV, and can pull its centre too, which comes out at −5.51 eV, so neither is given as a value.", "The highest energy at which K 3p holds most of the states is −13.12 eV, and the next band begins 0.65 eV above that.", "The remaining notes are on the crystal's structure and ground state.", "The magnetic order is undecided, since the lowest states are too close to rank with confidence.", "The gap depends on the order: in r²SCAN+rVV10 and on the same k-points, another state, with a net moment of 7.0 μB per formula unit, has a gap that is 0.05 eV narrower."]}, "run_times": {"this_property": ["Our DFT code, r²SCAN+rVV10 single point with density of states (14 atoms, 48 k-points, 504-point k-mesh for the density of states, spin-polarised): 10 min on 16 vCPUs (Intel Xeon)."]}}